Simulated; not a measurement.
{"formula": "Co3FeSe4", "space_group": "Cm", "property": "magnetic moments under pressure", "method": {"name": "r²SCAN, from cells of slightly less and more volume with the shape and atoms relaxed, at 0 K", "program": "dft", "known_error": "In our tests of r²SCAN on three strongly magnetic metals, the net moment's fall with pressure was within 12% of the measured one in two of them, but three times too small in YFe₂, and in 29 crystals whose d ln m/d ln V was 1 or more, another meta-GGA found no magnetic order in half, and typically differed by a factor of two in the rest."}, "notes": ["The remaining notes are on the crystal's structure and ground state.", "r²SCAN can give a metal moments that are too large, or that the real one lacks, and can choose the wrong order."], "caution": "Some of these results are doubtful; see the notes after them.", "structure": {"cell": {"a": 7.896, "b": 7.897, "c": 5.4, "beta": 91.39}, "sites": [["Co", "2a", 0, 0, 0], ["Co", "4b", 0.2312, 0.2527, 0.4992], ["Fe", "2a", 0.9783, 0, 0.5001], ["Se", "2a", 0.2404, 0, 0.747], ["Se", "2a", 0.7342, 0, 0.7578], ["Se", "4b", 0.4784, 0.2474, 0.2461]], "relaxed_in": "r²SCAN", "starting_structure": "a calculated one from the Alexandria database"}, "values": {"log_moment_slope_with_log_volume": 0.47, "hydrostatic_bulk_modulus_GPa": 32.9}, "ground_state": {"method": "r²SCAN", "program": "dft", "energy_above_hull_meV_per_atom": 39, "magnetic_order": "ferrimagnetic", "kind_of_order_is_decided_in_this_method": false}, "notes_on_the_results": {"notes": ["With 2% less and more volume (steps of 0.02 in ln V), and the shape and atoms relaxed, in the same magnetic order, the pressure changes by +0.68 and −0.64 GPa, which is a bulk modulus of 32.9 GPa. Each 1% of volume changes a by 0.32%, b by 0.33% and c by 0.35%, and the angles too.", "The integral of the spin density's size, which is 1.29 μB per atom, changes by −0.99% when squeezed and by +0.89% when stretched, so d ln m/d ln V is 0.47. The net moment doesn't change.", "Its elastic constants didn't settle whether the structure is mechanically stable, and these results are for it with its symmetry kept.", "The remaining notes are on the crystal's structure and ground state.", "The crystal's relaxation began in space group P-43m with 8 atoms in the primitive cell, and didn't keep that symmetry.", "The magnetic order is undecided, since the lowest states are too close to rank with confidence.", "The ground state's bands, in r²SCAN, touch or overlap only slightly, and that functional can close a real gap."]}, "run_times": {"this_property": ["r²SCAN relaxation in a fixed cell, 7 runs (8 atoms, 540 k-points, spin-polarised): from 51 s (2 steps) to 1.7 min (4 steps) on 16 vCPUs (AMD EPYC), summing to 9.1 min."]}}